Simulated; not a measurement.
{"formula": "TmCoSn", "space_group": "Pnma", "property": "altermagnetism and spin splitting", "method": {"name": "r²SCAN", "program": "Our DFT code and BoltzTraP2 26.3.1", "known_error": "Its classing of a given order agreed with a second analysis for all 137 antiferromagnets in our tests, and r²SCAN overstated the largest splitting by 40% in the one metal that we set against photoemission (Yang et al., arXiv:2405.12575)."}, "notes": ["In the calculated order, spins are parallel out to 3.36 Å, and opposed in all of the Co–Co pairs at 4.52 Å and in 2/3 at 4.54 Å. The real crystal's pattern can be another.", "A mean splitting is over a k-mesh with points where symmetry allows no splitting, which in our tests made it typically 5% too low, and can hide most of a small one.", "The class leaves out the moments of the 4f electrons that are held in the core, and so holds only while those have no order of their own.", "The remaining notes are on the crystal's structure and ground state.", "Tm is calculated as trivalent, with its 4f electrons held in the core, so their moment and levels are left out. Its PAW file is pslibrary's, regenerated with an added f projector that was set by agreement with VASP.", "r²SCAN puts the magnetic metals Cr, Fe and Co too low in energy beside many of their compounds, so one that has been made can seem unstable, most of all where that element is among its competing phases.", "The ground state's values with spin–orbit coupling are our DFT code's without it, plus the changes that VASP finds in r²SCAN, since our DFT code can't add it with our PAW files that hold 4f electrons in the core.", "r²SCAN can give a metal moments that are too large, or that the real one lacks, and can choose the wrong order."], "caution": "Some of these results are doubtful; see the notes after them.", "values": {"is_altermagnet_without_4f_moments": true, "largest_spin_moment_within_a_sphere_without_4f_moments_μB": 1.54, "wave_type": "d", "mean_splitting_in_the_top_1_eV_of_filled_states_eV": 0.043, "mean_splitting_in_the_bottom_1_eV_of_empty_states_eV": 0.061, "largest_splitting_in_those_filled_states_eV": 0.261, "largest_spin_polarisation_of_a_current_percent": null, "is_clearly_below_other_sorts_of_order": null, "best_other_order_less_best_altermagnet_meV_per_magnetic_atom": 5.9}, "structure": {"cell": {"a": 7.197, "b": 4.545, "c": 7.403}, "sites": [["Tm", "4c", 0.0227, 0.25, 0.2146], ["Co", "4c", 0.3418, 0.25, 0.9345], ["Sn", "4c", 0.2118, 0.25, 0.6024]], "relaxed_in": "r²SCAN", "starting_structure": "a calculated one from the Materials Project"}, "ground_state": {"method": "r²SCAN", "program": "our DFT code", "energy_above_hull_meV_per_atom": 14, "magnetic_order_without_4f_moments": "antiferromagnetic"}, "notes_on_the_results": {"notes": ["It is an altermagnet, of d-wave type. No translation or inversion takes one spin's atoms to the other's, but a twofold screw rotation does. So the two spins' bands are split, with a sign that changes across two surfaces through Γ. Of the orders that were searched, the best that isn't an altermagnet lies 5.9 meV per Co higher. That compares the best order of each sort on the structure and k-points of the search's rougher runs, and so leaves out what each gains by relaxing. An order that alternates from cell to cell is no altermagnet. For each of the 7 distinct ways to double the cell, the one that is most like this order was also run, with no atom moved from this order's own relaxed structure. The lowest of those, which alternates across the (010) planes, lies 11 meV per Co higher. The energy that is given for the best other order counts the lowest of the doubled cells too.", "The splittings leave out spin–orbit coupling, and are between each band and the same band of the other spin at its k-point. The largest splitting found in the top 1 eV of the filled states is 0.26 eV, between −0.80 and −0.54 eV from the Fermi level, at a point near k = (0.21, 0.28, 0.21). Bands are paired in order of energy, which understates a splitting where they cross. By BoltzTraP2, at 300 K and with one relaxation time for both spins, a current is polarised by 5% at most, which is less than the k-mesh resolves. Here k is in the reciprocal axes of the conventional cell.", "The remaining notes are on the crystal's structure and ground state.", "Learned potentials relaxed some other structures of this formula and put them higher, and DFT didn't calculate them, so one may still be lower.", "A non-collinear magnetic order, of which none was calculated, is likely to be lower."]}, "run_times": {"this_property": ["BoltzTraP2, band interpolation and Boltzmann transport for one spin (12 atoms, 7 bands, 250 irreducible k-points): 3 s on 16 vCPUs (AMD EPYC).", "Our DFT code, r²SCAN single point, 8 runs (spin-polarised): from 21 s (12 atoms, 192 k-points) to 82 s (24 atoms, 96 k-points) on 16 vCPUs (AMD EPYC), summing to 6.2 min.", "Together these used 1.7 vCPU-hours."]}}